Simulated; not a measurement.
{"material": "amorphous SiO₂/largely crystalline HfO₂ with an oxide layer of 75% Be and 25% Mg", "family": "dipole layers between amorphous silica and largely crystalline hafnia", "design": {"dopant": "Be", "codopant": "Mg", "share": 25}, "added_cations_1e14_per_cm2": {"Be": 5.44, "Mg": 1.81}, "method": "Learned potentials made this structure. NEP89 quenched the two films, and PET-MAD relaxed them, and then, with every mass set to 25 u, melted the middle of the stack at 5000 K, held it at 3200 K for 4.5 ps, cooled it to 1400 K in 9 ps and then to 100 K, and relaxed it. r²SCAN at 500 eV (PAW, Γ point, dipole correction) then relaxed it for up to 12 steps, towards 0.12 eV/Å. Atoms tagged 0 stayed where the potentials put them, and those tagged 2 moved as one body. The undoped stacks' and crystalline oxides' values were calculated beforehand in the DFT code, with the same PAW files. A threshold shift is the vacuum step of a blank, which is the same stack with a layer of HfO₂, less this stack's.", "check_against_measurements": "This method missed its check: for six elements, differences between mean shifts were 0.32 V off, where 0.25 was allowed and predicting no change gives 0.44. That supports a large change's direction, and not its size. The other quantities are unchecked. No measured shift was compared for Be.", "limits": "There is no silicon channel, gate metal or fixed charge, and the layer was put at the interface by hand. The potentials have no explicit long-range electrostatics. PET-MAD's energies favour large dipoles more than r²SCAN's do, so it probably exaggerates differences between layers. The slab's free faces can set its gap. The melt's height is fixed by an assumed volume for each oxide, which the added thickness mostly repeats.", "note": "This is one small glass. Its step scatters from glass to glass by 0.6 to 1.2 V, depending on the layer, so only the mean of many is a prediction. A state's shares are as the DFT code divides it among the atoms, and another division would give other shares.", "zero_of_the_shifts": "The blank only adds HfO₂ to HfO₂, which should shift nothing, yet its vacuum step lies 0.26 ± 0.05 V from that of the stack with no layer, for an unknown cause. So the zero of these shifts is unsure by about that much, and those from the blank were mostly more negative than the measured ones.", "threshold_shift_of_all_cells_V": {"mean": 0.016, "standard_error": 0.08, "cells": 127, "mean_from_the_stack_with_no_layer": 0.277}, "r2SCAN": {"vacuum_step_hafnia_less_silica_eV": -1.831, "slab_gap_eV": 3.943, "highest_filled_state_shares": {"Si": 0.0, "O": 0.95, "Hf": 0.05, "Mg": 0.0, "Be": 0.0}, "lowest_empty_state_shares": {"Si": 0.0, "O": 0.4, "Hf": 0.6, "Mg": 0.0, "Be": 0.0}, "threshold_shift_V": -0.035, "largest_force_left_eV_per_angstrom": 0.068, "dopants": {"Be": {"effective_coordination_number": 3.08, "oxygen_bond_angstrom": 1.556, "share_of_its_oxygens_on_Si": 0.6, "share_of_its_oxygens_on_Hf": 0.47}, "Mg": {"effective_coordination_number": 3.88, "oxygen_bond_angstrom": 2.007, "share_of_its_oxygens_on_Si": 0.62, "share_of_its_oxygens_on_Hf": 0.38}}, "Si_O_Si_bridges": 41, "oxygens_on_one_Si": 14, "O_O_bonds": 0}, "structure_from_the_learned_potentials": {"cell_angstrom": [10.5, 10.5, 28.0], "elements": "Si O O O O Si O Si O O O O O O O O Si O O O O Si Si O Si Si Si Si O O O O O O O O O Si O O O Si Si O O O Si O Si Si Si Si O O Si O O O O O O O Si Si O O Si Si O Si O O O O O O O Hf O O O O O O Hf Hf Hf Hf Hf Hf Hf O O Hf Hf Hf Hf Hf Hf Hf Hf Hf Hf O O O O O Hf O O O Hf O O Hf O O O O O O O O O O O O O Hf O O Hf O O O O O Hf O O O O O Mg O Be Mg O O O Be Be O O Be Be O O Be", "tags": "0000011001100101111111111000100010000001101111100111010010010100111111102211121211121211122221211111122122122111212211122212221222112222111221121111111111111111", "positions_angstrom": [[9.438, 1.567, 7.485], [3.667, 6.087, 7.644], [10.252, 8.343, 5.864], [7.912, 2.169, 7.638], [0.241, 3.894, 8.766], [9.866, 7.948, 12.262], [2.243, 7.575, 14.908], [0.986, 3.529, 7.392], [6.335, 0.138, 7.399], [6.755, 5.669, 11.745], [5.058, 10.423, 11.308], [3.45, 8.221, 9.168], [4.907, 9.695, 5.507], [1.44, 2.25, 10.608], [9.073, 8.654, 8.364], [1.09, 5.053, 14.689], [10.337, 4.54, 15.479], [7.639, 0.554, 11.158], [2.689, 3.882, 12.124], [3.398, 9.014, 12.947], [0.836, 8.018, 12.9], [6.257, 6.925, 10.857], [5.535, 2.585, 13.802], [0.598, 4.835, 11.032], [10.01, 4.865, 9.821], [6.342, 1.71, 7.754], [2.511, 9.424, 8.577], [1.383, 8.343, 6.068], [8.735, 1.156, 13.518], [2.467, 2.821, 7.515], [5.47, 8.047, 7.448], [5.261, 2.635, 6.938], [6.169, 1.656, 14.994], [9.355, 0.16, 6.704], [1.267, 4.969, 6.718], [10.402, 2.577, 6.629], [9.43, 6.233, 9.104], [3.481, 10.419, 5.919], [10.253, 1.352, 8.879], [1.756, 10.291, 9.7], [5.365, 6.451, 9.589], [2.72, 5.62, 6.398], [1.992, 8.801, 13.762], [8.687, 4.358, 10.636], [5.983, 1.709, 9.433], [5.392, 7.865, 11.809], [1.242, 3.464, 11.689], [7.583, 8.795, 6.119], [6.082, 9.27, 6.584], [6.117, 1.135, 10.983], [4.932, 9.262, 12.473], [9.005, 7.691, 9.605], [2.229, 6.995, 5.634], [10.256, 0.426, 11.364], [9.071, 9.065, 6.775], [2.196, 9.582, 5.349], [0.332, 2.801, 12.904], [1.453, 8.596, 7.674], [3.56, 4.339, 5.731], [7.528, 7.727, 10.247], [3.37, 10.364, 7.56], [9.13, 6.498, 12.427], [4.518, 7.212, 8.456], [3.714, 2.834, 6.418], [5.901, 4.134, 14.124], [8.389, 4.12, 13.253], [8.869, 0.237, 12.177], [8.269, 5.133, 12.022], [7.39, 6.943, 17.468], [0.674, 0.93, 10.129], [5.87, 2.185, 12.25], [3.457, 1.497, 5.488], [0.339, 9.835, 20.624], [3.844, 2.061, 20.833], [9.559, 3.08, 15.115], [2.136, 0.604, 18.285], [5.593, 3.341, 18.934], [7.342, 0.589, 22.213], [2.032, 2.198, 15.862], [7.338, 9.835, 20.626], [2.113, 3.871, 18.974], [5.521, 5.894, 18.656], [7.59, 0.967, 16.968], [5.59, 6.996, 22.644], [7.381, 5.099, 18.574], [3.842, 0.587, 22.212], [9.054, 2.495, 17.13], [7.173, 9.827, 18.404], [2.148, 7.727, 16.993], [2.09, 8.426, 21.109], [9.091, 3.179, 21.129], [9.089, 4.553, 22.598], [2.092, 1.739, 22.648], [9.301, 7.443, 16.984], [5.591, 8.426, 21.109], [0.446, 9.979, 18.536], [5.748, 2.123, 17.21], [7.267, 10.138, 15.072], [5.405, 7.314, 17.094], [3.946, 4.576, 18.412], [3.951, 10.089, 18.471], [7.34, 5.846, 22.223], [3.84, 5.846, 22.223], [3.475, 6.211, 17.298], [9.09, 6.995, 22.644], [5.589, 9.8, 22.576], [4.084, 1.012, 16.939], [2.088, 4.553, 22.598], [5.592, 3.178, 21.13], [5.84, 6.27, 15.456], [8.601, 8.778, 15.632], [7.33, 3.78, 16.932], [0.34, 5.845, 22.222], [3.863, 8.776, 16.957], [3.839, 4.586, 20.644], [0.342, 0.589, 22.212], [10.008, 1.052, 17.94], [3.89, 2.664, 14.08], [10.092, 8.184, 10.674], [0.34, 4.587, 20.642], [5.59, 4.554, 22.597], [7.341, 4.588, 20.643], [2.145, 8.614, 18.964], [0.341, 2.064, 20.833], [9.094, 9.798, 22.577], [2.089, 6.995, 22.642], [1.486, 10.176, 14.333], [3.841, 7.309, 20.827], [0.34, 7.309, 20.825], [9.091, 8.425, 21.109], [5.589, 8.63, 18.983], [9.055, 3.474, 18.954], [2.093, 3.178, 21.129], [9.092, 1.738, 22.651], [7.34, 7.309, 20.826], [7.343, 2.064, 20.834], [0.164, 3.861, 16.956], [3.573, 5.338, 14.158], [0.29, 4.87, 18.639], [5.594, 1.738, 22.651], [2.092, 9.8, 22.577], [0.7, 6.39, 17.418], [9.039, 8.892, 18.794], [3.836, 9.834, 20.624], [1.201, 1.53, 14.235], [6.302, 9.284, 16.627], [9.284, 2.783, 13.528], [7.434, 4.911, 15.085], [8.874, 9.183, 12.733], [0.432, 8.853, 16.907], [4.281, 3.549, 16.666], [2.258, 6.012, 14.5], [3.371, 4.03, 13.384], [5.956, 9.609, 13.699], [5.731, 0.704, 18.76], [3.378, 2.849, 15.576], [5.018, 5.352, 14.577], [9.152, 6.048, 18.803], [9.19, 5.703, 15.694], [2.547, 1.342, 16.986]]}, "structure_after_r2SCAN": {"cell_angstrom": [10.5, 10.5, 28.0], "elements": "Si O O O O Si O Si O O O O O O O O Si O O O O Si Si O Si Si Si Si O O O O O O O O O Si O O O Si Si O O O Si O Si Si Si Si O O Si O O O O O O O Si Si O O Si Si O Si O O O O O O O Hf O O O O O O Hf Hf Hf Hf Hf Hf Hf O O Hf Hf Hf Hf Hf Hf Hf Hf Hf Hf O O O O O Hf O O O Hf O O Hf O O O O O O O O O O O O O Hf O O Hf O O O O O Hf O O O O O Mg O Be Mg O O O Be Be O O Be Be O O Be", "tags": "0000011001100101111111111000100010000001101111100111010010010100111111102211121211121211122221211111122122122111212211122212221222112222111221121111111111111111", "positions_angstrom": [[9.438, 1.567, 7.485], [3.667, 6.087, 7.644], [10.252, 8.343, 5.864], [7.912, 2.169, 7.638], [0.241, 3.894, 8.766], [9.949, 8.055, 12.232], [2.439, 7.746, 14.784], [0.986, 3.529, 7.392], [6.335, 0.138, 7.399], [6.85, 5.722, 11.738], [5.208, 10.513, 11.285], [3.45, 8.221, 9.168], [4.907, 9.695, 5.507], [1.54, 2.328, 10.504], [9.073, 8.654, 8.364], [1.364, 5.193, 14.495], [10.623, 4.706, 15.322], [7.767, 0.67, 11.101], [2.848, 3.966, 11.994], [3.528, 9.187, 12.872], [0.924, 8.185, 12.856], [6.3, 6.967, 10.857], [5.741, 2.778, 13.707], [0.717, 4.927, 10.963], [10.067, 4.898, 9.812], [6.342, 1.71, 7.754], [2.511, 9.424, 8.577], [1.383, 8.343, 6.068], [8.852, 1.264, 13.477], [2.467, 2.821, 7.515], [5.47, 8.047, 7.448], [5.261, 2.635, 6.938], [6.378, 1.842, 14.883], [9.355, 0.16, 6.704], [1.267, 4.969, 6.718], [10.402, 2.577, 6.629], [9.43, 6.233, 9.104], [3.481, 10.419, 5.919], [10.253, 1.352, 8.879], [1.798, 10.326, 9.692], [5.38, 6.484, 9.612], [2.72, 5.62, 6.398], [2.12, 8.975, 13.668], [8.788, 4.38, 10.677], [6.02, 1.77, 9.411], [5.487, 7.929, 11.834], [1.392, 3.552, 11.582], [7.583, 8.795, 6.119], [6.082, 9.27, 6.584], [6.236, 1.234, 10.944], [5.084, 9.366, 12.449], [9.037, 7.702, 9.602], [2.229, 6.995, 5.634], [10.386, 0.503, 11.362], [9.071, 9.065, 6.775], [2.196, 9.582, 5.349], [0.498, 2.891, 12.802], [1.453, 8.596, 7.674], [3.56, 4.339, 5.731], [7.567, 7.766, 10.249], [3.37, 10.364, 7.56], [9.22, 6.6, 12.418], [4.518, 7.212, 8.456], [3.714, 2.834, 6.418], [6.123, 4.316, 14.049], [8.572, 4.227, 13.26], [8.983, 0.348, 12.122], [8.376, 5.22, 12.02], [7.723, 7.131, 17.265], [0.749, 0.998, 10.089], [6.031, 2.338, 12.162], [3.457, 1.497, 5.488], [0.7, 10.117, 20.475], [4.204, 2.343, 20.683], [9.892, 3.195, 15.017], [2.446, 0.843, 18.183], [5.944, 3.606, 18.788], [7.703, 0.871, 22.064], [2.306, 2.401, 15.774], [7.699, 10.116, 20.477], [2.461, 4.134, 18.829], [5.87, 6.15, 18.509], [7.91, 1.203, 16.791], [5.951, 7.277, 22.495], [7.72, 5.344, 18.424], [4.202, 0.869, 22.062], [9.371, 2.708, 17.024], [7.54, 10.094, 18.237], [2.482, 7.964, 16.858], [2.451, 8.708, 20.96], [9.452, 3.461, 20.979], [9.45, 4.835, 22.448], [2.453, 2.021, 22.499], [9.638, 7.656, 16.831], [5.952, 8.707, 20.959], [0.773, 10.208, 18.397], [6.066, 2.354, 17.063], [7.553, 10.335, 14.9], [5.739, 7.56, 16.944], [4.294, 4.832, 18.269], [4.304, 10.328, 18.322], [7.701, 6.127, 22.074], [4.201, 6.128, 22.073], [3.807, 6.458, 17.167], [9.451, 7.276, 22.494], [5.95, 10.082, 22.426], [4.387, 1.265, 16.831], [2.449, 4.835, 22.448], [5.953, 3.459, 20.98], [6.081, 6.5, 15.292], [8.915, 9.019, 15.528], [7.656, 3.996, 16.792], [0.701, 6.127, 22.072], [4.188, 9.024, 16.8], [4.2, 4.867, 20.494], [0.702, 0.871, 22.062], [10.232, 1.262, 17.939], [4.098, 2.882, 13.971], [10.145, 8.228, 10.637], [0.7, 4.869, 20.493], [5.951, 4.836, 22.448], [7.702, 4.869, 20.493], [2.495, 8.853, 18.824], [0.702, 2.346, 20.684], [9.454, 10.08, 22.427], [2.45, 7.277, 22.493], [1.638, 10.357, 14.243], [4.202, 7.591, 20.678], [0.7, 7.59, 20.676], [9.452, 8.706, 20.96], [5.944, 8.895, 18.835], [9.398, 3.738, 18.818], [2.453, 3.46, 20.979], [9.452, 2.019, 22.501], [7.701, 7.59, 20.676], [7.704, 2.345, 20.685], [0.466, 4.086, 16.817], [3.818, 5.56, 13.936], [0.631, 5.11, 18.483], [5.954, 2.02, 22.502], [2.453, 10.082, 22.428], [1.046, 6.607, 17.25], [9.374, 9.1, 18.661], [4.197, 10.116, 20.474], [1.455, 1.724, 14.162], [6.627, 9.513, 16.507], [9.488, 2.898, 13.47], [7.666, 5.129, 15.001], [8.945, 9.295, 12.691], [0.766, 9.085, 16.775], [4.574, 3.782, 16.532], [2.499, 6.202, 14.332], [3.568, 4.219, 13.223], [6.136, 9.739, 13.643], [6.085, 0.957, 18.608], [3.638, 3.073, 15.475], [5.253, 5.569, 14.415], [9.498, 6.298, 18.645], [9.492, 5.878, 15.545], [2.853, 1.582, 16.901]]}, "run_times": ["melt and quench of 2 cells with the learned potential PET-MAD, 64 runs (160 atoms): 1,995 to 9,053 s each on 4 vCPUs (AMD EPYC, Intel Xeon).", "r²SCAN relaxation, 128 runs (160 atoms): 138 to 1,126 s each on 16 vCPUs (AMD EPYC, Intel Xeon).", "HSE06 single point, 4 runs (160 atoms): 583 to 738 s each on 16 vCPUs (Intel Xeon)."]}